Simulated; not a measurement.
{"formula": "BiCuS3", "space_group": "Pnma", "property": "orbital make-up of the electronic states", "method": {"name": "r²SCAN, with Löwdin's projections of the states", "program": "our DFT code", "known_error": "In our tests on 61 crystals, our DFT code and VASP agreed within 0.05 eV on a centre and 1 point on a share nine times in ten, but another choice of orbitals often changes a share by 10 to 60% of itself, and typically moves a centre by 0.1 eV, or by 0.3 for an early metal's d and 0.7 for a metal's p."}, "notes": ["Our DFT code projects the states on free atoms' orbitals, made orthogonal by Löwdin's method, and our own script averages over energy, so counts and shares are approximate.", "A shell's centre is the mean energy of the middle 80% of its filled states, over all its element's atoms, and its marks are the means around their 10% and 90% points. Its count includes its share of the bonds, so a formally empty shell has one too.", "Energies are from the valence-band top, and states are counted down to −12 eV, or −17 for Bi 6s, Bi 6p and S 3p. A shell may have gaps between its marks, so its centre is a mean and needn't be a level. Weight in a distant band can pull a mark far out, and the centre too.", "The shares of the highest filled and the lowest empty state are means over any states that are degenerate with them. Those within 0.3 eV can differ, since a flatter band nearby can outweigh that state.", "The rest of the states lies in shells that aren't named, such as most elements' outer s, or in no orbital, as between the atoms. Most metals' empty p shells aren't projected on, so their neighbours' counts and shares take in part of that weight.", "These states are calculated without spin–orbit coupling, which would split Bi 6p, and could mix or swap the make-up of the band edges.", "The remaining notes are on the crystal's structure and ground state.", "The ground state's two gaps alone don't show whether spin–orbit coupling has inverted the bands.", "r²SCAN puts Cu's and Ag's filled d levels too high, so such a compound's gap is typically 0.6 to 1.1 eV too narrow, and can close.", "With spin–orbit coupling a gap in r²SCAN is usually too narrow, unless the bands are inverted, so it needn't be nearer the real one than the gap without."], "values": {"filled_shells": {"Bi 6s": {"electrons_per_atom": 2.0, "centre_eV": -11.38, "lower_mark_eV": -14.4, "upper_mark_eV": -4.5}, "Bi 6p": {"electrons_per_atom": 2.2, "centre_eV": null, "lower_mark_eV": null, "upper_mark_eV": -1.9}, "Cu 3d": {"electrons_per_atom": 9.7, "centre_eV": -2.47, "lower_mark_eV": -4.2, "upper_mark_eV": -1.2}, "S 3p": {"electrons_per_atom": 4.6, "centre_eV": -4.35, "lower_mark_eV": -7.6, "upper_mark_eV": -1.4}}, "shares_within_0.3_eV_of_the_valence_band_top_percent": {"S 3p": 62, "Cu 3d": 21, "Bi 6s": 7, "Bi 6p": 7, "the rest": 3}, "shares_within_0.3_eV_of_the_conduction_band_bottom_percent": {"Bi 6p": 48, "S 3p": 30, "Cu 3d": 4, "the rest": 17}, "shares_of_the_highest_filled_state_percent": {"S 3p": 71, "Cu 3d": 19, "Bi 6s": 9, "the rest": 1}, "shares_of_the_lowest_empty_state_percent": {"Bi 6p": 56, "S 3p": 21, "Cu 3d": 4, "the rest": 19}}, "structure": {"cell": {"a": 6.484, "b": 10.592, "c": 6.609}, "sites": [["Bi", "4a", 0, 0, 0], ["Cu", "4c", 0.1889, 0.25, 0.3977], ["S", "4c", 0.0471, 0.25, 0.0874], ["S", "8d", 0.08, 0.0699, 0.5824]], "relaxed_in": "r²SCAN", "starting_structure": "a calculated one from the Alexandria database"}, "ground_state": {"method": "r²SCAN", "program": "our DFT code", "energy_above_hull_meV_per_atom": 108, "magnetic_order": "none"}, "notes_on_the_results": {"notes": ["Part of Bi 6p lies far down, among the s bands, which pull its lower mark down to −12.8 eV, and can pull its centre too, which comes out at −5.50 eV, so neither is given as a value."]}, "run_times": {"this_property": ["Our DFT code, r²SCAN single point with density of states (20 atoms, 75 k-points, 486-point k-mesh for the density of states): 44 s on 16 vCPUs (AMD EPYC)."]}}